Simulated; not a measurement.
{"series": "Responses to fields and strains: GaN with 6 Be on cation sites and 6 X on cation sites, in a cell of 48 formula units, stress-free", "what_changes": "the element X", "about": "These values are gathered from the members' own records, and the series may have further members that aren't given here. A pair of members is compared in the methods that have both. The methods disagree on it if two put it in opposite orders, each by more than any stated margin, and it's otherwise too close to tell if one is within that margin. Signs are counted likewise. A percentage is null where the mean size is within the margin. Agreement between methods doesn't show that they're right.", "quantities": [{"quantity": "the wurtzite phase's static permittivity along c", "methods_and_checks": ["DFT, for one domain at 0 K, from structures that the learned potential PET-MAD proposed. Each functional has its own relaxations. Against measurements, the static permittivity of stress-free cells in r²SCAN+rVV10 had errors of +0 to +1% (2 values) in GaN."], "members": [{"member": "Ti", "r²SCAN+rVV10": 13.16, "r²SCAN": 13.28, "PBEsol": 14.04, "LDA": 13.6, "HSE06": 12.92}, {"member": "Hf", "r²SCAN+rVV10": 13.54, "r²SCAN": 13.57, "PBEsol": 14.45, "LDA": 14.09, "HSE06": 13.53}, {"member": "Si", "r²SCAN+rVV10": 11.08, "r²SCAN": 11.22, "PBEsol": 11.66, "LDA": 11.18, "HSE06": 10.95}, {"member": "Ge", "r²SCAN+rVV10": 11.05, "r²SCAN": 11.15, "PBEsol": 11.71, "LDA": 11.22, "HSE06": 10.82}, {"member": "Sn", "r²SCAN+rVV10": 11.73, "r²SCAN": 11.82, "PBEsol": 12.53, "LDA": 12.0, "HSE06": 11.35}], "agreement": {"margin": 0.05, "all methods": {"on_each_member's_sign": {"agree": 5, "disagree": 0}, "on_each_pair's_order": {"agree": 9, "disagree": 0, "too_close_to_tell": 1}}, "r²SCAN against r²SCAN+rVV10": {"on_each_member's_sign": {"agree": 5, "disagree": 0}, "on_each_pair's_order": {"agree": 9, "disagree": 0, "too_close_to_tell": 1}, "mean_difference": 0.096, "mean_absolute_difference_as_percent_of_the_mean_size": 0.8, "mean_absolute_difference_in_changes_between_members_as_percent_of_their_mean_size": 3.5}, "PBEsol against r²SCAN+rVV10": {"on_each_member's_sign": {"agree": 5, "disagree": 0}, "on_each_pair's_order": {"agree": 9, "disagree": 0, "too_close_to_tell": 1}, "mean_difference": 0.766, "mean_absolute_difference_as_percent_of_the_mean_size": 6.3, "mean_absolute_difference_in_changes_between_members_as_percent_of_their_mean_size": 12.5}, "LDA against r²SCAN+rVV10": {"on_each_member's_sign": {"agree": 5, "disagree": 0}, "on_each_pair's_order": {"agree": 9, "disagree": 0, "too_close_to_tell": 1}, "mean_difference": 0.306, "mean_absolute_difference_as_percent_of_the_mean_size": 2.5, "mean_absolute_difference_in_changes_between_members_as_percent_of_their_mean_size": 16.6}, "HSE06 against r²SCAN+rVV10": {"on_each_member's_sign": {"agree": 5, "disagree": 0}, "on_each_pair's_order": {"agree": 9, "disagree": 0, "too_close_to_tell": 1}, "mean_difference": -0.198, "mean_absolute_difference_as_percent_of_the_mean_size": 1.6, "mean_absolute_difference_in_changes_between_members_as_percent_of_their_mean_size": 12.0}}}, {"quantity": "the wurtzite phase's e33, in C/m²", "methods_and_checks": ["DFT, for one domain at 0 K, from structures that the learned potential PET-MAD proposed. Each functional has its own relaxations. This quantity wasn't checked against measurements in GaN."], "members": [{"member": "Ti", "r²SCAN+rVV10": 1.06, "r²SCAN": 0.95, "PBEsol": 1.08, "LDA": 1.21, "HSE06": 0.97}, {"member": "Hf", "r²SCAN+rVV10": 1.77, "r²SCAN": 1.66, "PBEsol": 1.83, "LDA": 1.96, "HSE06": 1.8}, {"member": "Si", "r²SCAN+rVV10": 0.54, "r²SCAN": 0.44, "PBEsol": 0.58, "LDA": 0.66, "HSE06": 0.48}, {"member": "Ge", "r²SCAN+rVV10": 0.63, "r²SCAN": 0.55, "PBEsol": 0.62, "LDA": 0.7, "HSE06": 0.59}, {"member": "Sn", "r²SCAN+rVV10": 0.89, "r²SCAN": 0.81, "PBEsol": 0.86, "LDA": 0.94, "HSE06": 0.85}], "agreement": {"margin": 0.015, "all methods": {"on_each_member's_sign": {"agree": 5, "disagree": 0}, "on_each_pair's_order": {"agree": 10, "disagree": 0}}, "r²SCAN against r²SCAN+rVV10": {"on_each_member's_sign": {"agree": 5, "disagree": 0}, "on_each_pair's_order": {"agree": 10, "disagree": 0}, "mean_difference": -0.096, "mean_absolute_difference_as_percent_of_the_mean_size": 9.8, "mean_absolute_difference_in_changes_between_members_as_percent_of_their_mean_size": 3.1}, "PBEsol against r²SCAN+rVV10": {"on_each_member's_sign": {"agree": 5, "disagree": 0}, "on_each_pair's_order": {"agree": 10, "disagree": 0}, "mean_difference": 0.016, "mean_absolute_difference_as_percent_of_the_mean_size": 3.3, "mean_absolute_difference_in_changes_between_members_as_percent_of_their_mean_size": 8.0}, "LDA against r²SCAN+rVV10": {"on_each_member's_sign": {"agree": 5, "disagree": 0}, "on_each_pair's_order": {"agree": 10, "disagree": 0}, "mean_difference": 0.116, "mean_absolute_difference_as_percent_of_the_mean_size": 11.9, "mean_absolute_difference_in_changes_between_members_as_percent_of_their_mean_size": 12.5}, "HSE06 against r²SCAN+rVV10": {"on_each_member's_sign": {"agree": 5, "disagree": 0}, "on_each_pair's_order": {"agree": 10, "disagree": 0}, "mean_difference": -0.04, "mean_absolute_difference_as_percent_of_the_mean_size": 5.3, "mean_absolute_difference_in_changes_between_members_as_percent_of_their_mean_size": 9.0}}}, {"quantity": "the wurtzite phase's d33 with its plane clamped, in pm/V", "methods_and_checks": ["DFT, for one domain at 0 K, from structures that the learned potential PET-MAD proposed. Each functional has its own relaxations. This quantity wasn't checked against measurements in GaN."], "members": [{"member": "Ti", "r²SCAN+rVV10": 3.18, "r²SCAN": 2.89, "PBEsol": 3.43, "LDA": 3.62, "HSE06": 2.94}, {"member": "Hf", "r²SCAN+rVV10": 6.0, "r²SCAN": 5.71, "PBEsol": 6.69, "LDA": 6.71, "HSE06": 6.21}, {"member": "Si", "r²SCAN+rVV10": 1.36, "r²SCAN": 1.12, "PBEsol": 1.52, "LDA": 1.62, "HSE06": 1.22}, {"member": "Ge", "r²SCAN+rVV10": 1.58, "r²SCAN": 1.4, "PBEsol": 1.66, "LDA": 1.74, "HSE06": 1.52}, {"member": "Sn", "r²SCAN+rVV10": 2.45, "r²SCAN": 2.26, "PBEsol": 2.49, "LDA": 2.54, "HSE06": 2.36}], "agreement": {"margin": 0.05, "all methods": {"on_each_member's_sign": {"agree": 5, "disagree": 0}, "on_each_pair's_order": {"agree": 10, "disagree": 0}}, "r²SCAN against r²SCAN+rVV10": {"on_each_member's_sign": {"agree": 5, "disagree": 0}, "on_each_pair's_order": {"agree": 10, "disagree": 0}, "mean_difference": -0.238, "mean_absolute_difference_as_percent_of_the_mean_size": 8.2, "mean_absolute_difference_in_changes_between_members_as_percent_of_their_mean_size": 2.9}, "PBEsol against r²SCAN+rVV10": {"on_each_member's_sign": {"agree": 5, "disagree": 0}, "on_each_pair's_order": {"agree": 10, "disagree": 0}, "mean_difference": 0.244, "mean_absolute_difference_as_percent_of_the_mean_size": 8.4, "mean_absolute_difference_in_changes_between_members_as_percent_of_their_mean_size": 13.5}, "LDA against r²SCAN+rVV10": {"on_each_member's_sign": {"agree": 5, "disagree": 0}, "on_each_pair's_order": {"agree": 10, "disagree": 0}, "mean_difference": 0.332, "mean_absolute_difference_as_percent_of_the_mean_size": 11.4, "mean_absolute_difference_in_changes_between_members_as_percent_of_their_mean_size": 14.0}, "HSE06 against r²SCAN+rVV10": {"on_each_member's_sign": {"agree": 5, "disagree": 0}, "on_each_pair's_order": {"agree": 10, "disagree": 0}, "mean_difference": -0.064, "mean_absolute_difference_as_percent_of_the_mean_size": 5.1, "mean_absolute_difference_in_changes_between_members_as_percent_of_their_mean_size": 9.0}}}, {"quantity": "the wurtzite phase's thickness coupling kt², in %", "methods_and_checks": ["DFT, for one domain at 0 K, from structures that the learned potential PET-MAD proposed. Each functional has its own relaxations. This quantity wasn't checked against measurements in GaN."], "members": [{"member": "Ti", "r²SCAN+rVV10": 2.8, "r²SCAN": 2.3, "PBEsol": 2.9, "LDA": 3.5, "HSE06": 2.4}, {"member": "Hf", "r²SCAN+rVV10": 8.1, "r²SCAN": 7.3, "PBEsol": 8.7, "LDA": 9.5, "HSE06": 8.5}, {"member": "Si", "r²SCAN+rVV10": 0.7, "r²SCAN": 0.5, "PBEsol": 0.8, "LDA": 1.1, "HSE06": 0.6}, {"member": "Ge", "r²SCAN+rVV10": 1.0, "r²SCAN": 0.8, "PBEsol": 1.0, "LDA": 1.2, "HSE06": 0.9}, {"member": "Sn", "r²SCAN+rVV10": 2.1, "r²SCAN": 1.7, "PBEsol": 1.9, "LDA": 2.2, "HSE06": 2.0}], "agreement": {"margin": 0.15, "all methods": {"on_each_member's_sign": {"agree": 5, "disagree": 0}, "on_each_pair's_order": {"agree": 9, "disagree": 0, "too_close_to_tell": 1}}, "r²SCAN against r²SCAN+rVV10": {"on_each_member's_sign": {"agree": 5, "disagree": 0}, "on_each_pair's_order": {"agree": 10, "disagree": 0}, "mean_difference": -0.42, "mean_absolute_difference_as_percent_of_the_mean_size": 14.3, "mean_absolute_difference_in_changes_between_members_as_percent_of_their_mean_size": 9.0}, "PBEsol against r²SCAN+rVV10": {"on_each_member's_sign": {"agree": 5, "disagree": 0}, "on_each_pair's_order": {"agree": 10, "disagree": 0}, "mean_difference": 0.12, "mean_absolute_difference_as_percent_of_the_mean_size": 6.8, "mean_absolute_difference_in_changes_between_members_as_percent_of_their_mean_size": 10.2}, "LDA against r²SCAN+rVV10": {"on_each_member's_sign": {"agree": 5, "disagree": 0}, "on_each_pair's_order": {"agree": 9, "disagree": 0, "too_close_to_tell": 1}, "mean_difference": 0.56, "mean_absolute_difference_as_percent_of_the_mean_size": 19.0, "mean_absolute_difference_in_changes_between_members_as_percent_of_their_mean_size": 18.7}, "HSE06 against r²SCAN+rVV10": {"on_each_member's_sign": {"agree": 5, "disagree": 0}, "on_each_pair's_order": {"agree": 10, "disagree": 0}, "mean_difference": -0.06, "mean_absolute_difference_as_percent_of_the_mean_size": 7.5, "mean_absolute_difference_in_changes_between_members_as_percent_of_their_mean_size": 9.6}}}, {"quantity": "the wurtzite phase's C33, in GPa", "methods_and_checks": ["DFT, for one domain at 0 K, from structures that the learned potential PET-MAD proposed. Each functional has its own relaxations. Against measurements, the stiffness of stress-free cells in r²SCAN+rVV10 had errors of −2 to +5% (5 values) in GaN."], "members": [{"member": "Ti", "r²SCAN+rVV10": 333.0, "r²SCAN": 330.0, "PBEsol": 315.0, "LDA": 333.0, "HSE06": 331.0}, {"member": "Hf", "r²SCAN+rVV10": 294.0, "r²SCAN": 291.0, "PBEsol": 274.0, "LDA": 292.0, "HSE06": 290.0}, {"member": "Si", "r²SCAN+rVV10": 399.0, "r²SCAN": 392.0, "PBEsol": 380.0, "LDA": 407.0, "HSE06": 392.0}, {"member": "Ge", "r²SCAN+rVV10": 396.0, "r²SCAN": 390.0, "PBEsol": 375.0, "LDA": 402.0, "HSE06": 391.0}, {"member": "Sn", "r²SCAN+rVV10": 364.0, "r²SCAN": 359.0, "PBEsol": 346.0, "LDA": 370.0, "HSE06": 362.0}], "agreement": {"margin": 1.5, "all methods": {"on_each_member's_sign": {"agree": 5, "disagree": 0}, "on_each_pair's_order": {"agree": 9, "disagree": 0, "too_close_to_tell": 1}}, "r²SCAN against r²SCAN+rVV10": {"on_each_member's_sign": {"agree": 5, "disagree": 0}, "on_each_pair's_order": {"agree": 10, "disagree": 0}, "mean_difference": -4.8, "mean_absolute_difference_as_percent_of_the_mean_size": 1.3, "mean_absolute_difference_in_changes_between_members_as_percent_of_their_mean_size": 4.0}, "PBEsol against r²SCAN+rVV10": {"on_each_member's_sign": {"agree": 5, "disagree": 0}, "on_each_pair's_order": {"agree": 10, "disagree": 0}, "mean_difference": -19.2, "mean_absolute_difference_as_percent_of_the_mean_size": 5.4, "mean_absolute_difference_in_changes_between_members_as_percent_of_their_mean_size": 2.9}, "LDA against r²SCAN+rVV10": {"on_each_member's_sign": {"agree": 5, "disagree": 0}, "on_each_pair's_order": {"agree": 10, "disagree": 0}, "mean_difference": 3.6, "mean_absolute_difference_as_percent_of_the_mean_size": 1.2, "mean_absolute_difference_in_changes_between_members_as_percent_of_their_mean_size": 9.5}, "HSE06 against r²SCAN+rVV10": {"on_each_member's_sign": {"agree": 5, "disagree": 0}, "on_each_pair's_order": {"agree": 9, "disagree": 0, "too_close_to_tell": 1}, "mean_difference": -4.0, "mean_absolute_difference_as_percent_of_the_mean_size": 1.1, "mean_absolute_difference_in_changes_between_members_as_percent_of_their_mean_size": 4.8}}}]}